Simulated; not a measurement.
{"material": "amorphous As₃₀Ge₂₄S₂₆Se₂₀", "nominal_atomic_percent": {"As": 30.0, "Ge": 24.0, "S": 26.0, "Se": 20.0}, "how_its_cells_were_made": "A learned potential (a NEP) cooled 6 melts of about 100 atoms (starting temperature 1200 K) at 0.7 K/ps, under 0.3 GPa, and another, PET-MAD, annealed them. VASP, in r²SCAN+rVV10 without spin, then relaxed each glass's atoms and volume at 0 K. The melts were cooled under a load, which was chosen to bring six trial glasses near their measured densities. So fast a quench leaves more disorder than a real glass has, and the composition may really crystallise or unmix.", "cell": "Number 5 of 6. One cell's values scatter about the glass's.", "atoms_in_the_cell": {"As": 30, "Ge": 24, "S": 26, "Se": 20}, "structure": {"method": "A learned potential's quench, last relaxed in r²SCAN+rVV10 by our DFT code.", "cubic_cell_side_angstrom": 13.926, "positions_angstrom": {"As": [[12.91, 7.19, 9.42], [1.38, 11.19, 4.43], [2.32, 12.85, 2.74], [5.81, 0.88, 4.97], [1.85, 5.56, 2.02], [0.12, 0.13, 2.8], [5.58, 12.3, 1.87], [7.98, 11.75, 1.95], [2.63, 4.21, 0.03], [0.89, 4.84, 8.91], [9.08, 12.89, 0.05], [4.42, 11.08, 13.83], [0.54, 2.84, 0.21], [3.38, 2.91, 11.19], [0.43, 3.56, 2.63], [13.91, 7.69, 6.3], [2.04, 7.57, 4.88], [1.99, 2.58, 9.15], [11.79, 7.3, 11.61], [1.05, 11.31, 0.42], [13.0, 12.8, 0.86], [5.24, 3.02, 6.17], [3.19, 5.56, 5.69], [8.49, 1.35, 0.62], [8.52, 9.85, 7.3], [3.25, 9.02, 6.51], [13.49, 12.86, 4.89], [10.27, 10.0, 9.1], [6.27, 5.89, 0.53], [11.2, 8.05, 8.02]], "Ge": [[5.54, 9.04, 3.87], [3.04, 2.39, 6.93], [6.85, 12.63, 8.97], [3.43, 0.58, 4.24], [2.64, 2.62, 3.07], [7.86, 3.72, 11.88], [11.51, 11.72, 4.07], [8.81, 2.7, 3.69], [9.34, 12.13, 6.79], [0.03, 12.87, 11.21], [7.28, 12.83, 12.38], [12.6, 3.86, 8.31], [9.61, 4.45, 6.3], [0.16, 9.96, 12.51], [8.51, 6.51, 13.62], [10.3, 6.98, 2.49], [5.95, 4.42, 8.31], [7.53, 9.45, 1.23], [12.88, 8.46, 4.24], [1.1, 8.62, 9.19], [5.19, 8.9, 0.6], [12.58, 4.94, 11.72], [5.26, 1.36, 10.65], [0.12, 0.96, 9.11]], "S": [[12.51, 11.2, 11.5], [0.81, 4.98, 11.18], [11.43, 11.54, 1.83], [5.34, 8.11, 5.86], [3.1, 7.75, 8.4], [2.44, 0.36, 6.25], [10.14, 1.77, 2.15], [9.11, 8.67, 13.78], [7.8, 13.67, 7.28], [6.31, 3.86, 13.52], [12.93, 0.91, 11.05], [5.13, 11.28, 3.88], [12.55, 6.64, 3.01], [4.06, 8.21, 2.41], [5.06, 7.23, 13.04], [12.67, 4.2, 13.85], [0.35, 9.76, 2.96], [10.07, 5.4, 0.77], [3.57, 2.38, 1.03], [11.8, 5.0, 6.55], [4.84, 13.58, 9.28], [7.62, 8.5, 3.3], [0.97, 12.83, 9.16], [9.71, 12.89, 4.7], [11.37, 3.76, 10.18], [8.39, 13.11, 10.5]], "Se": [[7.15, 2.62, 9.77], [1.42, 3.94, 5.93], [8.58, 5.89, 11.32], [9.49, 2.11, 5.87], [8.91, 5.1, 4.06], [4.27, 4.91, 10.47], [13.33, 7.92, 13.38], [8.3, 5.48, 7.89], [6.15, 10.77, 12.18], [6.49, 10.36, 8.48], [1.74, 13.06, 12.85], [5.68, 0.59, 12.86], [6.55, 2.16, 3.05], [0.37, 9.9, 7.25], [3.78, 4.83, 3.38], [10.86, 9.56, 4.77], [2.03, 9.81, 11.03], [9.55, 2.17, 12.54], [12.69, 1.65, 7.33], [11.29, 12.06, 8.08]]}}, "density": {"method": "The volume that VASP's r²SCAN+rVV10 gave after the learned potential's quench.", "known_error": "It was about 4% under the measured density in 32 chalcogenide glasses and films.", "g_per_cm3": 3.94}, "thermal_conductivity": {"method": "Calculated by the harmonic theory of Allen and Feldman, in r²SCAN+rVV10 without spin, by our plane-wave PAW DFT code. That relaxed the cell's atoms again at its volume, to 0.003 eV/Å, and found its force constants by perturbation theory, at 300 eV and Γ. They were interpolated to 4×4×4 wavevectors, with the long-ranged forces of the Born charges. A mode's diffusivity sums its couplings to the others by the heat flux, and we gave that sum's delta function a Gaussian's standard deviation of 0.51 meV, which is four spacings of the lower half of the modes. The modes have Bose–Einstein statistics, and the structure is frozen at every temperature. Anharmonicity, the long free paths of sound waves, any electrons' heat and a film's interfaces are left out.", "known_error": "It usually reads low, and it failed its check on changes. For about 35 chalcogenide glasses and films at room temperature, it gave a median of about 0.75 of the measured value, and 0.6 to 1.15 for eight in ten. Most bulk selenides read about 0.7, as did Ge₂Sb₂Te₅, the best-measured film, while one laboratory's films and two Te-rich glasses mostly read high. It followed the changes among bulk Ge–Ga–Se glasses, but among like tellurides it did worse than assuming none. Other temperatures are unchecked, and many such glasses soften or crystallise below 600 K.", "at_300_k_w_per_m_k": 0.169, "along_x_y_and_z_at_300_k_w_per_m_k": [0.142, 0.171, 0.194], "by_temperature_w_per_m_k": {"100 K": 0.148, "150 K": 0.159, "200 K": 0.165, "250 K": 0.167, "300 K": 0.169, "400 K": 0.171, "500 K": 0.172, "600 K": 0.172}}, "dielectric_response": {"method": "Perturbation theory in r²SCAN+rVV10 by our DFT code, on one shifted k-point, with the ions' part from the harmonic modes at Γ. One soft mode can dominate that part in a cell.", "known_error": "These weren't checked against measurements, and defect levels in a quenched cell's gap can inflate them. In 99 chalcogenide cells the electronic constant was a median 6% above that of a method in VASP, and the static one 9%.", "electronic_dielectric_constant": 7.97, "static_dielectric_constant": 11.2, "mean_born_charges_e": {"As": 0.45, "Ge": 2.32, "S": -1.65, "Se": -1.31}}, "run_times": ["r²SCAN+rVV10 relaxation, perturbation theory with a field and Allen–Feldman sums in our DFT code (100 atoms): 723 s on 16 vCPUs (AMD EPYC)."]}